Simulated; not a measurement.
{"formula": "LaAu4Ga", "space_group": "Cmcm", "property": "electric field gradients and quadrupole couplings", "method": {"name": "r²SCAN", "program": "dft", "known_error": "These runs use's own PAW data, which differ from the ground state's."}, "notes": ["The gradients are for atoms at rest. Vzz is the tensor's principal value of largest size. A coupling is the size of eQVzz/h, for the isotope's tabulated quadrupole moment Q (Stone, IAEA, INDC(NDS)-0833, 2021). A site's number counts its element's sites in the structure's order.", "Spin–orbit coupling is left out, which can move the gradients at and beside Au. In our tests it moved some heavy elements' by next to nothing, and Bi's in Bi₂Se₃ by over half."], "caution": "Some of these results are doubtful; see the notes after them.", "values": {"sites": {"La": {"Vzz_1e21_V_per_m2": -6.61, "asymmetry": 0.22, "isotope": "139La", "quadrupole_coupling_size_MHz": 32.9, "highest_NQR_line_MHz": 7.02}, "Au1": {"Vzz_1e21_V_per_m2": 16.8, "asymmetry": 0.86, "Vzz_axis": "at 70° to its shortest bond (to Au)", "isotope": "197Au", "quadrupole_coupling_size_MHz": 222, "highest_NQR_line_MHz": 124}, "Au2": {"Vzz_1e21_V_per_m2": -6.2, "asymmetry": 0.11, "Vzz_axis": "along a", "isotope": "197Au", "quadrupole_coupling_size_MHz": 82.0, "highest_NQR_line_MHz": 41.1}, "Au3": {"Vzz_1e21_V_per_m2": -19.5, "asymmetry": 0.62, "Vzz_axis": "towards a neighbouring Au", "isotope": "197Au", "quadrupole_coupling_size_MHz": 258, "highest_NQR_line_MHz": 137}, "Ga": {"Vzz_1e21_V_per_m2": -3.49, "asymmetry": 0.48, "isotope": "69Ga", "quadrupole_coupling_size_MHz": 14.4, "highest_NQR_line_MHz": 7.5}}}, "structure": {"cell": {"a": 4.345, "b": 16.395, "c": 6.918}, "sites": [["La", "4c", 0, 0.3841, 0.25], ["Au", "4a", 0, 0, 0], ["Au", "4c", 0, 0.5714, 0.25], ["Au", "8f", 0, 0.1726, 0.0507], ["Ga", "4c", 0, 0.7349, 0.25]], "relaxed_in": "r²SCAN", "starting_structure": "a calculated one from the Alexandria database"}, "ground_state": {"method": "r²SCAN", "program": "dft", "energy_above_hull_meV_per_atom": 80, "magnetic_order": "none"}, "notes_on_the_results": {"notes": ["At Au2, a coarser mesh of k-points changes the gradient by 9%.", "By Löwdin's projections in the DFT code, Au1's d orbitals hold 9.71 electrons, and dxy + dx²−y² − (dxz + dyz)/2 − dz² is 0.00, with z along the axis of Vzz; Au2's d orbitals hold 9.70 electrons, and dxy + dx²−y² − (dxz + dyz)/2 − dz² is −0.04, with z along the axis of Vzz; Au3's d orbitals hold 9.62 electrons, and dxy + dx²−y² − (dxz + dyz)/2 − dz² is +0.04, with z along the axis of Vzz. These counts move charge from anions to cations, so they compare only between sites with like neighbours, and to about 0.03 electron. A positive imbalance makes Vzz more positive, but uneven p orbitals, which aren't counted, often outweigh it.", "The gradient at Au1, Au2 and Au3 is less sure than the known error says. Those of linear gold(I) were 11 to 38% too small, and those of square-planar gold(III) up to 1.9 mm/s off, most of all where the measured one is near zero.", "At La and Ga, a coarser mesh of k-points may change the gradient by up to a quarter, or by 0.04 × 10²¹ V/m² where it is small.", "Where the asymmetry is near 1, Vzz's sign and axis say little."]}, "run_times": {"this_property": ["r²SCAN single point with electric field gradients (12 atoms, 756 k-points): 2.4 min on 4 vCPUs (Intel Xeon).", "r²SCAN single point with electric field gradients on a coarser k-mesh as a check (12 atoms, 360 k-points): 38 s on 4 vCPUs (Intel Xeon).", "r²SCAN single point (12 atoms, 360 k-points): 35 s on 16 vCPUs (Intel Xeon).", "Together these used 22 vCPU-minutes."]}}